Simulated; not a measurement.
{"formula": "Na4Np3TaN8", "space_group": "R-3m", "property": "plasma frequency and Fermi velocity", "method": {"name": "r²SCAN", "program": "The DFT code and BoltzTraP2 26.3.1", "known_error": "In our tests on 28 metals, its plasma frequencies missed the measured ones by 13% in the median and were mostly too high, most of all in the magnets Fe and FeSn, at 1.7 and 2.6 times the measured."}, "notes": ["BoltzTraP2 interpolated the bands from 15457 irreducible k-points. The sums over the Fermi surface are at 300 K, without spin–orbit coupling. The plasma frequency is Drude's, unscreened. All electrons are taken to have one mean free path λ, which isn't calculated. Correlations that make electrons heavier are left out.", "In reality an actinide's 5f bands are much changed by spin–orbit coupling and by correlation, which are left out, so these figures are only a rough guide wherever those bands reach the Fermi level.", "These are the figures of the magnetic order that is given, and can change much with that order.", "The remaining notes are on the crystal's structure and ground state.", "A partly filled 5f shell has several states in r²SCAN, and a calculation can end in one that is up to 0.1 eV per atom above the lowest, with another gap and another ranking of the magnetic orders. In our tests, r²SCAN's volumes for metals with moments on uranium, plutonium or americium ran from 6% too small to 15% too large.", "The ground state's moments on neptunium are the spins alone, without the orbital moments that spin–orbit coupling brings. The real moments on neptunium, and their order, may be quite different, and in many such metals they vanish.", "DFT can miss strong correlation in the 5f bands of neptunium, so the real states at the Fermi level may be quite different.", "r²SCAN can give a metal moments that are too large, or that the real one lacks, and can choose the wrong order."], "caution": "Some of these results are doubtful; see the notes after them.", "structure": {"cell": {"a": 6.767, "c": 16.906}, "sites": [["Na", "3a", 0, 0, 0], ["Na", "9e", 0.5, 0, 0], ["Np", "9d", 0.5, 0, 0.5], ["Ta", "3b", 0, 0, 0.5], ["N", "6c", 0, 0, 0.2293], ["N", "18h", 0.1595, 0.8405, 0.5626]], "relaxed_in": "r²SCAN", "starting_structure": "a calculated one from the Alexandria database"}, "values": {"plasma_frequency_eV": 1.24, "rms_fermi_velocity_1e5_m_per_s": 2.56, "resistivity_times_mean_free_path_1e-16_ohm_m2": 88.3, "lowest_plasma_frequency_eV": 0.19, "highest_plasma_frequency_eV": 1.52, "resistivity_times_mean_free_path_along_best_axis_1e-16_ohm_m2": 59.5, "resistivity_times_mean_free_path_along_worst_axis_1e-16_ohm_m2": null, "spin_polarisation_of_current_percent": 100}, "ground_state": {"method": "r²SCAN", "program": "dft", "energy_above_hull_meV_per_atom": 39, "magnetic_order": "ferromagnetic", "kind_of_order_is_decided_in_this_method": false}, "notes_on_the_results": {"notes": ["The plasma frequency is 1.52 eV in the ab plane and 0.19 along c, with a root mean square of 1.24.", "The resistivity times λ is 59.5 × 10⁻¹⁶ Ω m² in the ab plane and 2700 along c, with a harmonic mean of 88.3. A product of over 999 isn't given as a value, since it is only rough, and the k-mesh's noise can make it far too low.", "The mean plasma frequency is 1.24 eV for the majority spin and 0.00 eV for the minority spin, which add in squares. In these sums the two spins have 0.13 and 0.00 states per eV and atom. With one relaxation time, the current's spin polarisation is 100%, in favour of the majority spin.", "A plasma frequency under 0.2 eV may be mostly the k-mesh's noise.", "In this method it has few carriers, whose number rests on a slight overlap of the bands, so these figures are only rough.", "The remaining notes are on the crystal's structure and ground state.", "The magnetic order is undecided, since the lowest states are too close to rank with confidence.", "The ground state's bands, in r²SCAN, touch or overlap only slightly, and that functional can close a real gap."]}, "run_times": {"this_property": ["r²SCAN single point with band energies, 47 runs (16 atoms, 1,024 k-points, spin-polarised): from 89 s (bands at 320 k-points) to 6.3 min (bands at 644 k-points) on 16 vCPUs, summing to 2.9 h.", "BoltzTraP2, band interpolation and Boltzmann transport, 5 runs (16 atoms): from 3 s (6 bands, 44 irreducible k-points) to 26 s (7 bands, 1,834 irreducible k-points) on 4 vCPUs (AMD EPYC), summing to 43 s.", "BoltzTraP2, band interpolation and Boltzmann transport, 2 runs (16 atoms, 7 bands): 1.7 min (5,340 irreducible k-points) and 19 min (15,457 irreducible k-points) on 32 vCPUs (Intel Xeon).", "Together these used 58 vCPU-hours."]}}